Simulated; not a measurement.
{"formula": "Hf6Co5Ru", "space_group": "Immm", "property": "plasma frequency and Fermi velocity", "method": {"name": "r²SCAN", "program": "The DFT code and BoltzTraP2 26.3.1", "known_error": "In our tests on 28 metals, its plasma frequencies missed the measured ones by 13% in the median and were mostly too high, most of all in the magnets Fe and FeSn, at 1.7 and 2.6 times the measured."}, "notes": ["BoltzTraP2 interpolated the bands from 9786 irreducible k-points. The sums over the Fermi surface are at 300 K, without spin–orbit coupling. The plasma frequency is Drude's, unscreened. All electrons are taken to have one mean free path λ, which isn't calculated. Correlations that make electrons heavier are left out.", "These are the figures of the magnetic order that is given, and can change much with that order.", "The remaining notes are on the crystal's structure and ground state.", "r²SCAN puts the magnetic metals Cr, Fe and Co too low in energy beside many of their compounds, so one that has been made can seem unstable, most of all where that element is among its competing phases.", "r²SCAN can give a metal moments that are too large, or that the real one lacks, and can choose the wrong order."], "structure": {"cell": {"a": 4.501, "b": 6.355, "c": 13.52}, "sites": [["Hf", "4g", 0, 0.2475, 0], ["Hf", "8l", 0, 0.2511, 0.3323], ["Co", "2b", 0, 0.5, 0.5], ["Co", "4i", 0, 0, 0.1661], ["Co", "4j", 0.5, 0, 0.3338], ["Ru", "2c", 0.5, 0.5, 0]], "relaxed_in": "r²SCAN", "starting_structure": "a calculated one from the Alexandria database"}, "values": {"plasma_frequency_eV": 3.59, "rms_fermi_velocity_1e5_m_per_s": 4.3, "resistivity_times_mean_free_path_1e-16_ohm_m2": 17.6, "lowest_plasma_frequency_eV": 3.26, "highest_plasma_frequency_eV": 3.85, "resistivity_times_mean_free_path_along_best_axis_1e-16_ohm_m2": 15.4, "resistivity_times_mean_free_path_along_worst_axis_1e-16_ohm_m2": 21.3, "spin_polarisation_of_current_percent": 43}, "ground_state": {"method": "r²SCAN", "program": "dft", "energy_above_hull_meV_per_atom": 15, "magnetic_order": "ferromagnetic"}, "notes_on_the_results": {"notes": ["The plasma frequency is 3.85 eV along b, 3.62 along a and 3.26 along c, with a root mean square of 3.59.", "The resistivity times λ is 15.4 × 10⁻¹⁶ Ω m² along b, 17.1 along a and 21.3 along c, with a harmonic mean of 17.6.", "The mean plasma frequency is 3.03 eV for the majority spin and 1.92 eV for the minority spin, which add in squares. In these sums the two spins have 0.35 and 0.08 states per eV and atom, with root-mean-square velocities of 4.01 and 5.44 × 10⁵ m/s. With one relaxation time, the current's spin polarisation is 43%, in favour of the majority spin."]}, "run_times": {"this_property": ["r²SCAN single point with band energies, 40 runs (12 atoms, 480 k-points, spin-polarised): from 52 s (bands at 393 k-points) to 6.8 min (bands at 466 k-points) on 16 vCPUs, summing to 86 min.", "BoltzTraP2, band interpolation and Boltzmann transport, 4 runs (12 atoms): from 6 s (14 bands, 77 irreducible k-points) to 15 s (15 bands, 1,178 irreducible k-points) on 4 vCPUs (AMD EPYC), summing to 33 s.", "BoltzTraP2, band interpolation and Boltzmann transport, 2 runs (12 atoms, 15 bands): 33 s (3,306 irreducible k-points) and 5.4 min (9,786 irreducible k-points) on 32 vCPUs (AMD EPYC).", "Together these used 26 vCPU-hours."]}}